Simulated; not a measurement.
{"formula": "HgCdTe2", "space_group": "R3m", "property": "piezoelectric response", "method": {"name": "r²SCAN+rVV10, from the Berry phases and stresses of strained cells, the Born charges and the vibrations at Γ, at 0 K, with the response to a field in r²SCAN", "program": "dft", "known_error": "In our tests of r²SCAN on three crystals like wurtzite, d₃₃ was 2 to 20% from the measured one, and a soft crystal's coefficients, or those whose electrons' and atoms' parts largely cancel, can be much further off."}, "notes": ["The coefficients are the independent ones of one domain, in Voigt's notation, with x along a and y in the plane of a and b. e is for a held strain, and d for a free crystal.", "The values leave out spin–orbit coupling.", "The remaining notes are on the crystal's structure and ground state.", "With spin–orbit coupling a gap in r²SCAN+rVV10 is usually too narrow, so it needn't be nearer the real one than the gap without."], "caution": "Some of these results are doubtful; see the notes after them.", "values": {"largest_longitudinal_e_C_per_m2": null, "largest_longitudinal_d_pC_per_N": null, "largest_shear_d_pC_per_N": null, "size_of_hydrostatic_d_pC_per_N": null, "largest_longitudinal_g_mV_m_per_N": null, "largest_thickness_coupling_k2_percent": null, "largest_shear_thickness_coupling_k2_percent": null, "largest_clamped_film_e31f_C_per_m2": null, "largest_harvesting_figure_GPa": null, "e_C_per_m2": null, "d_pC_per_N": null}, "structure": {"cell": {"a": 4.615, "c": 22.559}, "sites": [["Hg", "3a", 0, 0, 0], ["Cd", "3a", 0, 0, 0.4996], ["Te", "3a", 0, 0, 0.1254], ["Te", "3a", 0, 0, 0.6249]], "relaxed_in": "r²SCAN+rVV10", "starting_structure": "a calculated one from the Materials Project"}, "ground_state": {"method": "r²SCAN+rVV10", "program": "dft", "energy_above_hull_meV_per_atom": 4, "magnetic_order": "none"}, "notes_on_the_results": {"notes": ["The numbers that follow are only as calculated, and are too unsure to count as results. In r²SCAN+rVV10 the least direct gap is only 0.17 eV, which is too small for us to rely on the response to a field.", "Piezoelectric stress coefficients, with x along a and y in the plane of a and b: e₁₅ = −0.03, e₂₂ = −0.06, e₃₁ = −0.05 and e₃₃ = 0.09 C/m². Strain coefficients, for a free crystal, as calculated but too unsure to count: d₁₅ = −0.8, d₂₂ = −1.8, d₃₁ = −1.2 and d₃₃ = 2.3 pC/N.", "Elastic constants, with the atoms free and no field: C₁₁ = 65.3, C₁₂ = 34.3, C₁₃ = 30.0, C₃₃ = 68.2, C₄₄ = 11.4 and C₁₄ = −5.5 GPa.", "The longitudinal e is largest in size along c, at +0.09 C/m². Of that, −0.91 comes from the electrons with the atoms held, and +1.00 from the atoms' shifts, to which the vibration at 124 cm⁻¹ (64% Te and 27% Cd, by kinetic energy) gives +0.73.", "A plate's most nearly longitudinal thickness vibration has a coupling k² of up to 0.1%, with the plate's normal along c. Along it, the static permittivity with the cell held is 15.7, and the stiffness against stretching is 68 GPa. A shear thickness vibration's k² is up to 0.2%, with the normal along (x, y, z) = (0.00, 0.59, 0.81).", "In a film that its substrate holds in the plane, the transverse coefficient e₃₁,f, which is the charge on its faces for a stretch in the plane, is up to 0.08 C/m² in size, with the film's normal along c. The harvesting figure e₃₁,f²/ε is up to 0.1 GPa, with the normal along c, where the film's relative permittivity is 15.7.", "In size, the largest longitudinal d is 2.3 pC/N, along c. The largest voltage coefficient g of a plate with electrodes on its faces, which is d over the free crystal's permittivity, both along its normal, is 16.5 mV m/N, along c. The largest shear coefficient of any cut is 3.8 pC/N in size, with the field along (x, y, z) = (0.00, 0.63, 0.78), and the shear in a plane that contains the field. The hydrostatic coefficient, which is the polarisation that an equal pressure on all sides gives, is 0.0 pC/N in size. For a field along the polar axis, in whichever sense gives the larger result, the least of the three principal strain coefficients is −1.2 pC/N.", "No total e here reaches 0.1 C/m², and two programs' values can differ by 0.02 C/m², so e and the figures that follow from it are rough.", "The remaining notes are on the crystal's structure and ground state.", "In r²SCAN+rVV10, a gap as narrow as this crystal's is often half the real one, or less."]}, "run_times": {"this_property": ["r²SCAN+rVV10 finite-difference Γ-point phonons with their ground state (4 atoms, 256 k-points): 87 s on 16 vCPUs (AMD EPYC).", "r²SCAN DFPT permittivity and Born charges with their ground state (4 atoms, 256 k-points, 864-point k-mesh for the field's response in a reduced basis): 99 s on 16 vCPUs (AMD EPYC).", "r²SCAN+rVV10 single point with Berry-phase polarisation (4 atoms, 10×10×10 k-mesh): 1.9 min on 4 vCPUs (AMD EPYC).", "r²SCAN+rVV10 single point with Berry-phase polarisation, 4 runs (4 atoms, 10×10×10 k-mesh): 29 to 49 s each on 16 vCPUs (AMD EPYC), summing to 2.6 min.", "Together these used 99 vCPU-minutes."]}}